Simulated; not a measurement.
{"formula": "Sb3AsS6", "space_group": "Pmc2_1", "property": "band gap", "method": {"name": "HSE06, without phonons or spin–orbit coupling, but for the values that name the coupling", "program": "dft", "known_error": "In our tests on 150 semiconductors to which it gave 1 to 4 eV, HSE06 missed the measured gap by 0.3 eV on average, and was up to about 1 eV too narrow in ionic ones."}, "notes": ["The change that spin–orbit coupling makes to the gap is from HSE06 made self-consistent with it.", "Coordinates of k are in the reciprocal axes of the conventional cell."], "values": {"band_gap_eV": 1.45, "gap_type": "indirect", "valence_top_at": "Γ", "conduction_bottom_at": "zone-boundary point k = (0, 0.5, 0)", "least_direct_gap_eV": 1.48, "least_direct_gap_at": "zone-boundary point k = (0, 0.5, 0)", "band_gap_with_spin_orbit_eV": 1.43, "least_direct_gap_with_spin_orbit_eV": 1.46}, "structure": {"cell": {"a": 3.765, "b": 11.055, "c": 11.539}, "sites": [["Sb", "2a", 0, 0.083, 0], ["Sb", "2a", 0, 0.2863, 0.32], ["Sb", "2b", 0.5, 0.2232, 0.6127], ["As", "2b", 0.5, 0.4294, 0.9163], ["S", "2a", 0, 0.0628, 0.6704], ["S", "2a", 0, 0.3145, 0.8452], ["S", "2a", 0, 0.3838, 0.5119], ["S", "2b", 0.5, 0.1324, 0.4167], ["S", "2b", 0.5, 0.1967, 0.0948], ["S", "2b", 0.5, 0.4496, 0.2571]], "relaxed_in": "r²SCAN+rVV10", "starting_structure": "a calculated one from the Materials Project"}, "ground_state": {"method": "r²SCAN+rVV10", "program": "dft", "energy_above_hull_meV_per_atom": 20, "band_gap_eV": 1.04, "band_gap_with_spin_orbit_eV": 1.03, "magnetic_order": "none"}, "notes_on_the_results": {"notes": ["At their nearest, the two edges' k-points lie 0.28 Å⁻¹ apart."]}, "run_times": {"this_property": ["HSE06 single point with band energies (20 atoms, 32 k-points, bands at 1 k-point): 2.8 min on 32 vCPUs (AMD EPYC).", "HSE06 single point with band energies (20 atoms, 12 k-points, bands at 1 k-point): 65 s on 16 vCPUs (AMD EPYC).", "HSE06+SOC single point with band energies (20 atoms, 12 k-points, bands at 1 k-point): 17 min on 32 vCPUs (Intel Xeon).", "Together these used 11 vCPU-hours."]}}